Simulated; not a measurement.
{"material": "amorphous Pr₀.₇Zr₀.₃O₁N₀.₄₃ on GaN", "family": "amorphous insulators on GaN and silicon carbide", "design": {"channel": "GaN", "host": "Pr", "guest": "Zr", "share": 0.3, "nitrogen": 0.3}, "what": "one periodic stack of amorphous Pr₀.₇Zr₀.₃O₁N₀.₄₃ and GaN(0001), with two interfaces", "formula": "Ga120Pr28Zr12H18N140O45", "method": "Quenched from the melt with the learned potential PET-MAD, and partly relaxed in r²SCAN (our DFT code) with the channel's inner planes held. The barriers use this stack's line-up, HSE06 edges for the channel, and dielectric-dependent PBE0 edges for the vibrating glass. The channel is two mirrored halves, whose backs are capped with hydrogen and face each other across a gap.", "check_against_measurements": {"summary": "Barriers for holes were compared with 18 photoemission values from three groups, mostly of simple oxides on GaN. A change of insulator within one group's values was 0.63 eV off, against 1.03 eV for predicting no change, but among the metal oxides alone it was hardly better than predicting no change. Barriers for electrons failed the same check (1.6 eV off, no better than no change), and oxynitrides, the interface's own dipole and the other properties are unchecked.", "properties": {"barrier for holes": {"bar": "missed, with an error in a change of 0.63 eV, where 0.5 was allowed and predicting no change gives 1.03", "least_change_taken_as_resolved": "0.65 eV"}}, "failed": {"barrier for electrons": "an error in a change of 1.63 eV, against a bar of 0.50 and 1.60 for predicting no change"}}, "known_limit": "Against 12 measured cases on GaN and SiC, ten of this method's conduction edges were within about 0.8 eV, as often high as low. MgO's was about 3 eV too low, and that of an oxide of Al and Ti 1.5 eV too high. So a change in the barrier for electrons between insulators was no better than predicting none. Where our DFT code holds a lanthanide's 4f shell in the core, it uses pslibrary's PAW files with an added f projector. That projector was set by agreement with VASP, so a repeat in VASP isn't wholly independent.", "caveats": ["The learned potential treated Pr as La. DFT has Pr with its 4f shell in the core, so the edges leave out any 4f levels.", "By our own rule, a cell is partly crystallised if its cations' strongest Bragg peak is over half a perfect crystal's. Glassy ones have 0.15 to 0.4 of it, and some lie between.", "The hybrid's gaps of these glasses can miss those of real films by about 2 eV either way. Silica's is 9.9 eV against a measured 8.9 (Afanas'ev and Stesmans, 2000), and MgO's barriers on GaN are 2.3 eV for holes and 0.1 for electrons, against a measured 1.2 and 2.8 (Supardan and colleagues, 2019)."], "quench_ps": 13.8, "partly_crystallised": false, "strongest_bragg_peak_of_the_cations": 0.214, "barriers_ev": {"electrons": 1.489, "holes": -1.147}, "r2scan_gap_at_one_k_point_ev": 0.676, "largest_force_left_ev_angstrom": 0.501, "structure_from_learned_potential": {"lattice_angstrom": [[9.567, 5.524, 0.0], [-9.567, 5.524, 0.0], [0.0, 0.0, 47.248]], "sites_fractional": [["Ga", 0.9951, 0.4962, 0.5937], ["Ga", 0.1706, 0.8364, 0.5958], ["Ga", 0.0036, 0.9982, 0.5932], ["Ga", 0.1712, 0.3388, 0.5932], ["Ga", 0.3349, 0.6687, 0.5928], ["Ga", 0.3331, 0.1689, 0.582], ["Ga", 0.4955, 0.498, 0.5937], ["Ga", 0.6708, 0.8325, 0.5956], ["Ga", 0.5145, 0.0046, 0.5968], ["Ga", 0.6654, 0.3347, 0.595], ["Ga", 0.8419, 0.6717, 0.5922], ["Ga", 0.8389, 0.1674, 0.5936], ["N", 0.166, 0.6669, 0.5811], ["N", 0.3414, 0.0029, 0.581], ["N", 0.1653, 0.1692, 0.5788], ["N", 0.3353, 0.5039, 0.5794], ["N", 0.5037, 0.8358, 0.581], ["N", 0.5021, 0.3364, 0.579], ["N", 0.6675, 0.6639, 0.5812], ["N", 0.836, 0.9983, 0.5807], ["N", 0.6726, 0.1714, 0.5808], ["N", 0.8306, 0.4988, 0.5802], ["N", 0.0078, 0.8366, 0.5791], ["N", 0.0034, 0.3348, 0.5799], ["Ga", 0.1661, 0.6663, 0.5393], ["Ga", 0.3343, 0.9961, 0.5383], ["Ga", 0.163, 0.1668, 0.5371], ["Ga", 0.3336, 0.5007, 0.5383], ["Ga", 0.501, 0.834, 0.5394], ["Ga", 0.5041, 0.3372, 0.5373], ["Ga", 0.667, 0.667, 0.5393], ["Ga", 0.8329, 0.9993, 0.5391], ["Ga", 0.6672, 0.1672, 0.5394], ["Ga", 0.8331, 0.4997, 0.5388], ["Ga", 0.0013, 0.8338, 0.5384], ["Ga", 0.0, 0.3337, 0.5387], ["N", 0.0, 0.5, 0.5253], ["N", 0.1667, 0.8333, 0.5253], ["N", 0.0, 0.0, 0.5253], ["N", 0.1667, 0.3333, 0.5253], ["N", 0.3333, 0.6667, 0.5253], ["N", 0.3333, 0.1667, 0.5253], ["N", 0.5, 0.5, 0.5253], ["N", 0.6667, 0.8333, 0.5253], ["N", 0.5, 0.0, 0.5253], ["N", 0.6667, 0.3333, 0.5253], ["N", 0.8333, 0.6667, 0.5253], ["N", 0.8333, 0.1667, 0.5253], ["Ga", 0.0, 0.5, 0.4839], ["Ga", 0.1667, 0.8333, 0.4839], ["Ga", 0.0, 0.0, 0.4839], ["Ga", 0.1667, 0.3333, 0.4839], ["Ga", 0.3333, 0.6667, 0.4839], ["Ga", 0.3333, 0.1667, 0.4839], ["Ga", 0.5, 0.5, 0.4839], ["Ga", 0.6667, 0.8333, 0.4839], ["Ga", 0.5, 0.0, 0.4839], ["Ga", 0.6667, 0.3333, 0.4839], ["Ga", 0.8333, 0.6667, 0.4839], ["Ga", 0.8333, 0.1667, 0.4839], ["N", 0.1667, 0.6667, 0.4703], ["N", 0.3333, 1.0, 0.4703], ["N", 0.1667, 0.1667, 0.4703], ["N", 0.3333, 0.5, 0.4703], ["N", 0.5, 0.8333, 0.4703], ["N", 0.5, 0.3333, 0.4703], ["N", 0.6667, 0.6667, 0.4703], ["N", 0.8333, 1.0, 0.4703], ["N", 0.6667, 0.1667, 0.4703], ["N", 0.8333, 0.5, 0.4703], ["N", 0.0, 0.8333, 0.4703], ["N", 1.0, 0.3333, 0.4703], ["Ga", 0.1667, 0.6667, 0.4289], ["Ga", 0.3333, 1.0, 0.4289], ["Ga", 0.1667, 0.1667, 0.4289], ["Ga", 0.3333, 0.5, 0.4289], ["Ga", 0.5, 0.8333, 0.4289], ["Ga", 0.5, 0.3333, 0.4289], ["Ga", 0.6667, 0.6667, 0.4289], ["Ga", 0.8333, 1.0, 0.4289], ["Ga", 0.6667, 0.1667, 0.4289], ["Ga", 0.8333, 0.5, 0.4289], ["Ga", 0.0, 0.8333, 0.4289], ["Ga", 1.0, 0.3333, 0.4289], ["N", 0.0, 0.5, 0.4154], ["N", 0.1667, 0.8333, 0.4154], ["N", 0.0, 0.0, 0.4154], ["N", 0.1667, 0.3333, 0.4154], ["N", 0.3333, 0.6667, 0.4154], ["N", 0.3333, 0.1667, 0.4154], ["N", 0.5, 0.5, 0.4154], ["N", 0.6667, 0.8333, 0.4154], ["N", 0.5, 0.0, 0.4154], ["N", 0.6667, 0.3333, 0.4154], ["N", 0.8333, 0.6667, 0.4154], ["N", 0.8333, 0.1667, 0.4154], ["Ga", 0.0, 0.5, 0.374], ["Ga", 0.1667, 0.8333, 0.374], ["Ga", 0.0, 0.0, 0.374], ["Ga", 0.1667, 0.3333, 0.374], ["Ga", 0.3333, 0.6667, 0.374], ["Ga", 0.3333, 0.1667, 0.374], ["Ga", 0.5, 0.5, 0.374], ["Ga", 0.6667, 0.8333, 0.374], ["Ga", 0.5, 0.0, 0.374], ["Ga", 0.6667, 0.3333, 0.374], ["Ga", 0.8333, 0.6667, 0.374], ["Ga", 0.8333, 0.1667, 0.374], ["N", 0.1667, 0.6667, 0.3604], ["N", 0.3333, 1.0, 0.3604], ["N", 0.1667, 0.1667, 0.3604], ["N", 0.3333, 0.5, 0.3604], ["N", 0.5, 0.8333, 0.3604], ["N", 0.5, 0.3333, 0.3604], ["N", 0.6667, 0.6667, 0.3604], ["N", 0.8333, 1.0, 0.3604], ["N", 0.6667, 0.1667, 0.3604], ["N", 0.8333, 0.5, 0.3604], ["N", 0.0, 0.8333, 0.3604], ["N", 1.0, 0.3333, 0.3604], ["H", 0.3333, 1.0, 0.3388], ["H", 0.1667, 0.1667, 0.3388], ["H", 0.3333, 0.5, 0.3388], ["H", 0.5, 0.8333, 0.3388], ["H", 0.6667, 0.6667, 0.3388], ["H", 0.6667, 0.1667, 0.3388], ["H", 0.8333, 0.5, 0.3388], ["H", 0.0, 0.8333, 0.3388], ["H", 1.0, 0.3333, 0.3388], ["Ga", 0.9996, 0.4989, 0.0085], ["Ga", 0.1711, 0.8355, 0.0089], ["Ga", 0.0029, 0.0042, 0.008], ["Ga", 0.1756, 0.3325, 0.9998], ["Ga", 0.3279, 0.6671, 0.9953], ["Ga", 0.3365, 0.1588, 0.0001], ["Ga", 0.5045, 0.5001, 0.9982], ["Ga", 0.6674, 0.8315, 0.9976], ["Ga", 0.5103, 0.0011, 0.9991], ["Ga", 0.6676, 0.3322, 0.0021], ["Ga", 0.834, 0.6681, 0.9996], ["Ga", 0.8428, 0.1767, 0.9983], ["N", 0.1671, 0.6666, 0.015], ["N", 0.3415, 0.9971, 0.015], ["N", 0.1728, 0.1663, 0.0147], ["N", 0.3384, 0.5045, 0.0117], ["N", 0.4994, 0.8292, 0.0119], ["N", 0.4978, 0.331, 0.0133], ["N", 0.6685, 0.6671, 0.0133], ["N", 0.8342, 0.0031, 0.0123], ["N", 0.6735, 0.1676, 0.0139], ["N", 0.8351, 0.5033, 0.0149], ["N", 0.0022, 0.835, 0.0139], ["N", 0.0101, 0.3368, 0.0145], ["Ga", 0.1692, 0.6661, 0.057], ["Ga", 0.3375, 0.0025, 0.0564], ["Ga", 0.1697, 0.169, 0.0562], ["Ga", 0.3352, 0.5019, 0.0537], ["Ga", 0.4995, 0.8323, 0.0537], ["Ga", 0.4996, 0.3341, 0.0549], ["Ga", 0.6655, 0.6665, 0.0545], ["Ga", 0.8301, 0.9999, 0.0552], ["Ga", 0.6673, 0.1662, 0.055], ["Ga", 0.8317, 0.5003, 0.0564], ["Ga", 0.9982, 0.8317, 0.057], ["Ga", 0.001, 0.3312, 0.0561], ["N", 0.0, 0.5, 0.0685], ["N", 0.1667, 0.8333, 0.0685], ["N", 0.0, 0.0, 0.0685], ["N", 0.1667, 0.3333, 0.0685], ["N", 0.3333, 0.6667, 0.0685], ["N", 0.3333, 0.1667, 0.0685], ["N", 0.5, 0.5, 0.0685], ["N", 0.6667, 0.8333, 0.0685], ["N", 0.5, 0.0, 0.0685], ["N", 0.6667, 0.3333, 0.0685], ["N", 0.8333, 0.6667, 0.0685], ["N", 0.8333, 0.1667, 0.0685], ["Ga", 0.0, 0.5, 0.1099], ["Ga", 0.1667, 0.8333, 0.1099], ["Ga", 0.0, 0.0, 0.1099], ["Ga", 0.1667, 0.3333, 0.1099], ["Ga", 0.3333, 0.6667, 0.1099], ["Ga", 0.3333, 0.1667, 0.1099], ["Ga", 0.5, 0.5, 0.1099], ["Ga", 0.6667, 0.8333, 0.1099], ["Ga", 0.5, 0.0, 0.1099], ["Ga", 0.6667, 0.3333, 0.1099], ["Ga", 0.8333, 0.6667, 0.1099], ["Ga", 0.8333, 0.1667, 0.1099], ["N", 0.1667, 0.6667, 0.1235], ["N", 0.3333, 1.0, 0.1235], ["N", 0.1667, 0.1667, 0.1235], ["N", 0.3333, 0.5, 0.1235], ["N", 0.5, 0.8333, 0.1235], ["N", 0.5, 0.3333, 0.1235], ["N", 0.6667, 0.6667, 0.1235], ["N", 0.8333, 1.0, 0.1235], ["N", 0.6667, 0.1667, 0.1235], ["N", 0.8333, 0.5, 0.1235], ["N", 0.0, 0.8333, 0.1235], ["N", 1.0, 0.3333, 0.1235], ["Ga", 0.1667, 0.6667, 0.1649], ["Ga", 0.3333, 1.0, 0.1649], ["Ga", 0.1667, 0.1667, 0.1649], ["Ga", 0.3333, 0.5, 0.1649], ["Ga", 0.5, 0.8333, 0.1649], ["Ga", 0.5, 0.3333, 0.1649], ["Ga", 0.6667, 0.6667, 0.1649], ["Ga", 0.8333, 1.0, 0.1649], ["Ga", 0.6667, 0.1667, 0.1649], ["Ga", 0.8333, 0.5, 0.1649], ["Ga", 0.0, 0.8333, 0.1649], ["Ga", 1.0, 0.3333, 0.1649], ["N", 0.0, 0.5, 0.1785], ["N", 0.1667, 0.8333, 0.1785], ["N", 0.0, 0.0, 0.1785], ["N", 0.1667, 0.3333, 0.1785], ["N", 0.3333, 0.6667, 0.1785], ["N", 0.3333, 0.1667, 0.1785], ["N", 0.5, 0.5, 0.1785], ["N", 0.6667, 0.8333, 0.1785], ["N", 0.5, 0.0, 0.1785], ["N", 0.6667, 0.3333, 0.1785], ["N", 0.8333, 0.6667, 0.1785], ["N", 0.8333, 0.1667, 0.1785], ["Ga", 0.0, 0.5, 0.2199], ["Ga", 0.1667, 0.8333, 0.2199], ["Ga", 0.0, 0.0, 0.2199], ["Ga", 0.1667, 0.3333, 0.2199], ["Ga", 0.3333, 0.6667, 0.2199], ["Ga", 0.3333, 0.1667, 0.2199], ["Ga", 0.5, 0.5, 0.2199], ["Ga", 0.6667, 0.8333, 0.2199], ["Ga", 0.5, 0.0, 0.2199], ["Ga", 0.6667, 0.3333, 0.2199], ["Ga", 0.8333, 0.6667, 0.2199], ["Ga", 0.8333, 0.1667, 0.2199], ["N", 0.1667, 0.6667, 0.2334], ["N", 0.3333, 1.0, 0.2334], ["N", 0.1667, 0.1667, 0.2334], ["N", 0.3333, 0.5, 0.2334], ["N", 0.5, 0.8333, 0.2334], ["N", 0.5, 0.3333, 0.2334], ["N", 0.6667, 0.6667, 0.2334], ["N", 0.8333, 1.0, 0.2334], ["N", 0.6667, 0.1667, 0.2334], ["N", 0.8333, 0.5, 0.2334], ["N", 0.0, 0.8333, 0.2334], ["N", 1.0, 0.3333, 0.2334], ["H", 0.3333, 1.0, 0.255], ["H", 0.1667, 0.1667, 0.255], ["H", 0.3333, 0.5, 0.255], ["H", 0.5, 0.8333, 0.255], ["H", 0.6667, 0.6667, 0.255], ["H", 0.6667, 0.1667, 0.255], ["H", 0.8333, 0.5, 0.255], ["H", 0.0, 0.8333, 0.255], ["H", 1.0, 0.3333, 0.255], ["O", 0.3067, 0.3628, 0.8025], ["O", 0.2233, 0.6944, 0.8009], ["O", 0.0988, 0.0074, 0.6889], ["N", 0.3653, 0.6429, 0.8422], ["N", 0.0604, 0.3882, 0.8522], ["O", 0.5512, 0.3292, 0.914], ["O", 0.551, 0.469, 0.8524], ["N", 0.8472, 0.4418, 0.757], ["Zr", 0.2646, 0.1701, 0.8147], ["Zr", 0.8461, 0.326, 0.8361], ["O", 0.3307, 0.6639, 0.6336], ["Pr", 0.8451, 0.9199, 0.7859], ["Zr", 0.1565, 0.6062, 0.8422], ["N", 0.9474, 0.5272, 0.8183], ["O", 0.6313, 0.3281, 0.6339], ["Pr", 0.0277, 0.1717, 0.6597], ["Pr", 0.3274, 0.9204, 0.9336], ["O", 0.5146, 0.0381, 0.8972], ["Pr", 0.0978, 0.4318, 0.9366], ["O", 0.6718, 0.7092, 0.8073], ["O", 0.6764, 0.831, 0.9589], ["Pr", 0.9831, 0.1366, 0.8587], ["O", 0.0586, 0.0325, 0.8159], ["O", 0.8946, 0.4678, 0.9264], ["Zr", 0.918, 0.9608, 0.7145], ["Pr", 0.1692, 0.8721, 0.7835], ["N", 0.0661, 0.7128, 0.6853], ["Pr", 0.6973, 0.7009, 0.8588], ["O", 0.1787, 0.307, 0.9617], ["Pr", 0.246, 0.2895, 0.75], ["Pr", 0.5874, 0.6175, 0.7234], ["O", 0.3284, 0.0183, 0.8235], ["Pr", 0.2686, 0.9295, 0.7126], ["O", 0.163, 0.4972, 0.677], ["O", 0.7022, 0.2005, 0.7117], ["Pr", 0.3199, 0.2548, 0.93], ["O", 0.2723, 0.1147, 0.7709], ["Pr", 0.3201, 0.437, 0.8624], ["Pr", 0.7059, 0.2029, 0.9317], ["O", 0.3118, 0.1015, 0.9635], ["Pr", 0.5569, 0.0575, 0.8011], ["O", 0.7479, 0.8431, 0.7395], ["O", 0.732, 0.0606, 0.7709], ["Pr", 0.5654, 0.2757, 0.7305], ["O", 0.8589, 0.1741, 0.6323], ["Zr", 0.7051, 0.5102, 0.9381], ["Pr", 0.1495, 0.932, 0.8665], ["Pr", 0.377, 0.1009, 0.646], ["O", 0.8824, 0.2285, 0.9614], ["O", 0.6847, 0.3534, 0.9644], ["Pr", 0.7323, 0.2287, 0.6616], ["N", 0.5304, 0.0189, 0.6373], ["N", 0.8232, 0.0894, 0.9009], ["O", 0.8392, 0.6791, 0.9615], ["O", 0.467, 0.4673, 0.6325], ["O", 0.5224, 0.4996, 0.9581], ["O", 0.1909, 0.3418, 0.6317], ["Pr", 0.2578, 0.6132, 0.7197], ["O", 0.4271, 0.1452, 0.6905], ["N", 0.6246, 0.7993, 0.8942], ["N", 0.1146, 0.7006, 0.8769], ["O", 0.8691, 0.699, 0.6309], ["Zr", 0.6488, 0.9844, 0.8781], ["Zr", 0.4978, 0.8202, 0.6555], ["O", 0.2099, 0.0119, 0.9112], ["Pr", 0.5941, 0.9442, 0.7279], ["O", 0.9286, 0.7674, 0.7709], ["N", 0.4998, 0.6541, 0.6803], ["O", 0.4524, 0.0151, 0.7517], ["Zr", 0.1358, 0.643, 0.6532], ["Pr", 0.7292, 0.5066, 0.7944], ["Zr", 0.0508, 0.5416, 0.7762], ["O", 0.5367, 0.4472, 0.7581], ["N", 0.1282, 0.4271, 0.7572], ["Pr", 0.9091, 0.6353, 0.7248], ["Pr", 0.8448, 0.8978, 0.9216], ["O", 0.9761, 0.492, 0.6326], ["Zr", 0.9112, 0.5551, 0.889], ["O", 0.4565, 0.7015, 0.7483], ["N", 0.1354, 0.7094, 0.7461], ["Zr", 0.3335, 0.4799, 0.6635], ["Zr", 0.0135, 0.8398, 0.6593], ["O", 0.3123, 0.3803, 0.7012], ["O", 0.6572, 0.8141, 0.634], ["N", 0.4036, 0.8467, 0.6927], ["Pr", 0.6735, 0.5751, 0.6569], ["O", 0.677, 0.4731, 0.7013], ["N", 0.7874, 0.631, 0.901], ["Pr", 0.8934, 0.2421, 0.7408], ["O", 0.7767, 0.3584, 0.8728], ["O", 0.9297, 0.9091, 0.8734], ["Pr", 0.4176, 0.6123, 0.7961], ["N", 0.8554, 0.08, 0.697], ["O", 0.037, 0.0061, 0.6317], ["Pr", 0.4768, 0.668, 0.9331], ["O", 0.2931, 0.4535, 0.9118], ["N", 0.6481, 0.2798, 0.8168], ["O", 0.0109, 0.0964, 0.748], ["N", 0.1855, 0.848, 0.6358], ["O", 0.5242, 0.0162, 0.9604], ["N", 0.7551, 0.0848, 0.8392], ["Pr", 0.5286, 0.2622, 0.8652], ["N", 0.2784, 0.6612, 0.9564], ["O", 0.84, 0.7702, 0.6898], ["N", 0.266, 0.1973, 0.8587]]}, "structure_after_r2scan": {"lattice_angstrom": [[9.567, 5.524, 0.0], [-9.567, 5.524, 0.0], [0.0, 0.0, 47.248]], "sites_fractional": [["Ga", 0.9961, 0.498, 0.5939], ["Ga", 0.1638, 0.8326, 0.5967], ["Ga", 0.9979, 0.9951, 0.594], ["Ga", 0.1673, 0.3346, 0.5949], ["Ga", 0.3315, 0.6664, 0.5933], ["Ga", 0.3319, 0.1683, 0.5828], ["Ga", 0.4924, 0.496, 0.5947], ["Ga", 0.6669, 0.831, 0.5955], ["Ga", 0.5093, 1.0, 0.5978], ["Ga", 0.6644, 0.3312, 0.5967], ["Ga", 0.8346, 0.667, 0.5931], ["Ga", 0.8353, 0.1673, 0.5952], ["N", 0.1654, 0.668, 0.5807], ["N", 0.3366, 0.0006, 0.5816], ["N", 0.1625, 0.1659, 0.5795], ["N", 0.3309, 0.4999, 0.5801], ["N", 0.4998, 0.8331, 0.5808], ["N", 0.5016, 0.3351, 0.5796], ["N", 0.6629, 0.662, 0.581], ["N", 0.8329, 0.9988, 0.581], ["N", 0.6684, 0.168, 0.5814], ["N", 0.828, 0.4963, 0.5806], ["N", 0.0011, 0.8326, 0.5796], ["N", 0.0013, 0.3333, 0.5807], ["Ga", 0.1663, 0.6667, 0.5395], ["Ga", 0.334, 0.9959, 0.539], ["Ga", 0.1627, 0.1666, 0.5378], ["Ga", 0.333, 0.5002, 0.5391], ["Ga", 0.5005, 0.8337, 0.5397], ["Ga", 0.5044, 0.3372, 0.538], ["Ga", 0.6663, 0.6667, 0.5396], ["Ga", 0.8325, 0.9998, 0.5397], ["Ga", 0.6669, 0.1669, 0.5401], ["Ga", 0.8324, 0.4993, 0.5395], ["Ga", 0.0004, 0.8331, 0.539], ["Ga", 0.9997, 0.3333, 0.5395], ["N", 0.0, 0.5, 0.5253], ["N", 0.1667, 0.8333, 0.5253], ["N", 0.0, 0.0, 0.5253], ["N", 0.1667, 0.3333, 0.5253], ["N", 0.3333, 0.6667, 0.5253], ["N", 0.3333, 0.1667, 0.5253], ["N", 0.5, 0.5, 0.5253], ["N", 0.6667, 0.8333, 0.5253], ["N", 0.5, 0.0, 0.5253], ["N", 0.6667, 0.3333, 0.5253], ["N", 0.8333, 0.6667, 0.5253], ["N", 0.8333, 0.1667, 0.5253], ["Ga", 0.0, 0.5, 0.4839], ["Ga", 0.1667, 0.8333, 0.4839], ["Ga", 0.0, 0.0, 0.4839], ["Ga", 0.1667, 0.3333, 0.4839], ["Ga", 0.3333, 0.6667, 0.4839], ["Ga", 0.3333, 0.1667, 0.4839], ["Ga", 0.5, 0.5, 0.4839], ["Ga", 0.6667, 0.8333, 0.4839], ["Ga", 0.5, 0.0, 0.4839], ["Ga", 0.6667, 0.3333, 0.4839], ["Ga", 0.8333, 0.6667, 0.4839], ["Ga", 0.8333, 0.1667, 0.4839], ["N", 0.1667, 0.6667, 0.4703], ["N", 0.3333, 1.0, 0.4703], ["N", 0.1667, 0.1667, 0.4703], ["N", 0.3333, 0.5, 0.4703], ["N", 0.5, 0.8333, 0.4703], ["N", 0.5, 0.3333, 0.4703], ["N", 0.6667, 0.6667, 0.4703], ["N", 0.8333, 1.0, 0.4703], ["N", 0.6667, 0.1667, 0.4703], ["N", 0.8333, 0.5, 0.4703], ["N", 0.0, 0.8333, 0.4703], ["N", 1.0, 0.3333, 0.4703], ["Ga", 0.1667, 0.6667, 0.4289], ["Ga", 0.3333, 1.0, 0.4289], ["Ga", 0.1667, 0.1667, 0.4289], ["Ga", 0.3333, 0.5, 0.4289], ["Ga", 0.5, 0.8333, 0.4289], ["Ga", 0.5, 0.3333, 0.4289], ["Ga", 0.6667, 0.6667, 0.4289], ["Ga", 0.8333, 1.0, 0.4289], ["Ga", 0.6667, 0.1667, 0.4289], ["Ga", 0.8333, 0.5, 0.4289], ["Ga", 0.0, 0.8333, 0.4289], ["Ga", 1.0, 0.3333, 0.4289], ["N", 0.0, 0.5, 0.4154], ["N", 0.1667, 0.8333, 0.4154], ["N", 0.0, 0.0, 0.4154], ["N", 0.1667, 0.3333, 0.4154], ["N", 0.3333, 0.6667, 0.4154], ["N", 0.3333, 0.1667, 0.4154], ["N", 0.5, 0.5, 0.4154], ["N", 0.6667, 0.8333, 0.4154], ["N", 0.5, 0.0, 0.4154], ["N", 0.6667, 0.3333, 0.4154], ["N", 0.8333, 0.6667, 0.4154], ["N", 0.8333, 0.1667, 0.4154], ["Ga", 0.0, 0.5, 0.374], ["Ga", 0.1667, 0.8333, 0.374], ["Ga", 0.0, 0.0, 0.374], ["Ga", 0.1667, 0.3333, 0.374], ["Ga", 0.3333, 0.6667, 0.374], ["Ga", 0.3333, 0.1667, 0.374], ["Ga", 0.5, 0.5, 0.374], ["Ga", 0.6667, 0.8333, 0.374], ["Ga", 0.5, 0.0, 0.374], ["Ga", 0.6667, 0.3333, 0.374], ["Ga", 0.8333, 0.6667, 0.374], ["Ga", 0.8333, 0.1667, 0.374], ["N", 0.1667, 0.6667, 0.3604], ["N", 0.3333, 1.0, 0.3604], ["N", 0.1667, 0.1667, 0.3604], ["N", 0.3333, 0.5, 0.3604], ["N", 0.5, 0.8333, 0.3604], ["N", 0.5, 0.3333, 0.3604], ["N", 0.6667, 0.6667, 0.3604], ["N", 0.8333, 1.0, 0.3604], ["N", 0.6667, 0.1667, 0.3604], ["N", 0.8333, 0.5, 0.3604], ["N", 0.0, 0.8333, 0.3604], ["N", 1.0, 0.3333, 0.3604], ["H", 0.3333, 1.0, 0.3388], ["H", 0.1667, 0.1667, 0.3388], ["H", 0.3333, 0.5, 0.3388], ["H", 0.5, 0.8333, 0.3388], ["H", 0.6667, 0.6667, 0.3388], ["H", 0.6667, 0.1667, 0.3388], ["H", 0.8333, 0.5, 0.3388], ["H", 0.0, 0.8333, 0.3388], ["H", 1.0, 0.3333, 0.3388], ["Ga", 0.9991, 0.4986, 0.0065], ["Ga", 0.1714, 0.8373, 0.0064], ["Ga", 0.0029, 0.004, 0.006], ["Ga", 0.1738, 0.3318, 0.9986], ["Ga", 0.3253, 0.6659, 0.9947], ["Ga", 0.3322, 0.1553, 0.9989], ["Ga", 0.5029, 0.4965, 0.9972], ["Ga", 0.6633, 0.8273, 0.9965], ["Ga", 0.5091, 0.0006, 0.998], ["Ga", 0.6656, 0.3282, 0.0007], ["Ga", 0.8301, 0.665, 0.9975], ["Ga", 0.8417, 0.1766, 0.9969], ["N", 0.1654, 0.6674, 0.0146], ["N", 0.3414, 0.997, 0.015], ["N", 0.1711, 0.1659, 0.0146], ["N", 0.3377, 0.5033, 0.0114], ["N", 0.4978, 0.8285, 0.0118], ["N", 0.4959, 0.3274, 0.0128], ["N", 0.6671, 0.6643, 0.0129], ["N", 0.833, 0.0014, 0.0114], ["N", 0.673, 0.1658, 0.0137], ["N", 0.8334, 0.5015, 0.0139], ["N", 0.9999, 0.833, 0.0129], ["N", 0.0088, 0.3364, 0.0142], ["Ga", 0.1688, 0.6665, 0.0561], ["Ga", 0.3371, 0.002, 0.0557], ["Ga", 0.1692, 0.1687, 0.0556], ["Ga", 0.3351, 0.5016, 0.0531], ["Ga", 0.4992, 0.8323, 0.0531], ["Ga", 0.4991, 0.3334, 0.0541], ["Ga", 0.6654, 0.6661, 0.0538], ["Ga", 0.8301, 0.9999, 0.0542], ["Ga", 0.6672, 0.166, 0.0544], ["Ga", 0.8316, 0.5002, 0.0553], ["Ga", 0.9981, 0.8316, 0.0558], ["Ga", 0.0011, 0.3316, 0.0553], ["N", 0.0, 0.5, 0.0685], ["N", 0.1667, 0.8333, 0.0685], ["N", 0.0, 0.0, 0.0685], ["N", 0.1667, 0.3333, 0.0685], ["N", 0.3333, 0.6667, 0.0685], ["N", 0.3333, 0.1667, 0.0685], ["N", 0.5, 0.5, 0.0685], ["N", 0.6667, 0.8333, 0.0685], ["N", 0.5, 0.0, 0.0685], ["N", 0.6667, 0.3333, 0.0685], ["N", 0.8333, 0.6667, 0.0685], ["N", 0.8333, 0.1667, 0.0685], ["Ga", 0.0, 0.5, 0.1099], ["Ga", 0.1667, 0.8333, 0.1099], ["Ga", 0.0, 0.0, 0.1099], ["Ga", 0.1667, 0.3333, 0.1099], ["Ga", 0.3333, 0.6667, 0.1099], ["Ga", 0.3333, 0.1667, 0.1099], ["Ga", 0.5, 0.5, 0.1099], ["Ga", 0.6667, 0.8333, 0.1099], ["Ga", 0.5, 0.0, 0.1099], ["Ga", 0.6667, 0.3333, 0.1099], ["Ga", 0.8333, 0.6667, 0.1099], ["Ga", 0.8333, 0.1667, 0.1099], ["N", 0.1667, 0.6667, 0.1235], ["N", 0.3333, 1.0, 0.1235], ["N", 0.1667, 0.1667, 0.1235], ["N", 0.3333, 0.5, 0.1235], ["N", 0.5, 0.8333, 0.1235], ["N", 0.5, 0.3333, 0.1235], ["N", 0.6667, 0.6667, 0.1235], ["N", 0.8333, 1.0, 0.1235], ["N", 0.6667, 0.1667, 0.1235], ["N", 0.8333, 0.5, 0.1235], ["N", 0.0, 0.8333, 0.1235], ["N", 1.0, 0.3333, 0.1235], ["Ga", 0.1667, 0.6667, 0.1649], ["Ga", 0.3333, 1.0, 0.1649], ["Ga", 0.1667, 0.1667, 0.1649], ["Ga", 0.3333, 0.5, 0.1649], ["Ga", 0.5, 0.8333, 0.1649], ["Ga", 0.5, 0.3333, 0.1649], ["Ga", 0.6667, 0.6667, 0.1649], ["Ga", 0.8333, 1.0, 0.1649], ["Ga", 0.6667, 0.1667, 0.1649], ["Ga", 0.8333, 0.5, 0.1649], ["Ga", 0.0, 0.8333, 0.1649], ["Ga", 1.0, 0.3333, 0.1649], ["N", 0.0, 0.5, 0.1785], ["N", 0.1667, 0.8333, 0.1785], ["N", 0.0, 0.0, 0.1785], ["N", 0.1667, 0.3333, 0.1785], ["N", 0.3333, 0.6667, 0.1785], ["N", 0.3333, 0.1667, 0.1785], ["N", 0.5, 0.5, 0.1785], ["N", 0.6667, 0.8333, 0.1785], ["N", 0.5, 0.0, 0.1785], ["N", 0.6667, 0.3333, 0.1785], ["N", 0.8333, 0.6667, 0.1785], ["N", 0.8333, 0.1667, 0.1785], ["Ga", 0.0, 0.5, 0.2199], ["Ga", 0.1667, 0.8333, 0.2199], ["Ga", 0.0, 0.0, 0.2199], ["Ga", 0.1667, 0.3333, 0.2199], ["Ga", 0.3333, 0.6667, 0.2199], ["Ga", 0.3333, 0.1667, 0.2199], ["Ga", 0.5, 0.5, 0.2199], ["Ga", 0.6667, 0.8333, 0.2199], ["Ga", 0.5, 0.0, 0.2199], ["Ga", 0.6667, 0.3333, 0.2199], ["Ga", 0.8333, 0.6667, 0.2199], ["Ga", 0.8333, 0.1667, 0.2199], ["N", 0.1667, 0.6667, 0.2334], ["N", 0.3333, 1.0, 0.2334], ["N", 0.1667, 0.1667, 0.2334], ["N", 0.3333, 0.5, 0.2334], ["N", 0.5, 0.8333, 0.2334], ["N", 0.5, 0.3333, 0.2334], ["N", 0.6667, 0.6667, 0.2334], ["N", 0.8333, 1.0, 0.2334], ["N", 0.6667, 0.1667, 0.2334], ["N", 0.8333, 0.5, 0.2334], ["N", 0.0, 0.8333, 0.2334], ["N", 1.0, 0.3333, 0.2334], ["H", 0.3333, 1.0, 0.255], ["H", 0.1667, 0.1667, 0.255], ["H", 0.3333, 0.5, 0.255], ["H", 0.5, 0.8333, 0.255], ["H", 0.6667, 0.6667, 0.255], ["H", 0.6667, 0.1667, 0.255], ["H", 0.8333, 0.5, 0.255], ["H", 0.0, 0.8333, 0.255], ["H", 1.0, 0.3333, 0.255], ["O", 0.2752, 0.3406, 0.8043], ["O", 0.1522, 0.6883, 0.806], ["O", 0.0662, 0.9928, 0.6895], ["N", 0.346, 0.6286, 0.8376], ["N", 0.0441, 0.3617, 0.8513], ["O", 0.5281, 0.3075, 0.9142], ["O", 0.5314, 0.4415, 0.8456], ["N", 0.8173, 0.4265, 0.7618], ["Zr", 0.2415, 0.1505, 0.8158], ["Zr", 0.8196, 0.2919, 0.8396], ["O", 0.3246, 0.6589, 0.6335], ["Pr", 0.8282, 0.9096, 0.7859], ["Zr", 0.1396, 0.5861, 0.8432], ["N", 0.8946, 0.5, 0.8307], ["O", 0.6309, 0.3217, 0.6356], ["Pr", 0.0035, 0.1551, 0.6616], ["Pr", 0.3184, 0.9054, 0.9325], ["O", 0.4963, 0.0095, 0.8971], ["Pr", 0.0856, 0.4258, 0.9346], ["O", 0.676, 0.6864, 0.8059], ["O", 0.6607, 0.8137, 0.9585], ["Pr", 0.9619, 0.1056, 0.8591], ["O", 0.038, 0.0066, 0.8152], ["O", 0.8755, 0.4459, 0.9233], ["Zr", 0.8893, 0.9398, 0.717], ["Pr", 0.1669, 0.8723, 0.7799], ["N", 0.0434, 0.7014, 0.6861], ["Pr", 0.687, 0.679, 0.8572], ["O", 0.1748, 0.3056, 0.961], ["Pr", 0.2138, 0.2775, 0.7527], ["Pr", 0.5597, 0.5943, 0.7244], ["O", 0.3114, 0.0052, 0.8251], ["Pr", 0.2394, 0.9039, 0.7119], ["O", 0.1529, 0.486, 0.6768], ["O", 0.6566, 0.1659, 0.7163], ["Pr", 0.2961, 0.2304, 0.9273], ["O", 0.2704, 0.1207, 0.7718], ["Pr", 0.3007, 0.4197, 0.8606], ["Pr", 0.6991, 0.1887, 0.9283], ["O", 0.2803, 0.0783, 0.9639], ["Pr", 0.5312, 0.0101, 0.8065], ["O", 0.7105, 0.8225, 0.7399], ["O", 0.6981, 0.0316, 0.7725], ["Pr", 0.5223, 0.2503, 0.7336], ["O", 0.8453, 0.1748, 0.6339], ["Zr", 0.6965, 0.4883, 0.9359], ["Pr", 0.134, 0.9051, 0.8656], ["Pr", 0.3551, 0.0839, 0.6465], ["O", 0.8815, 0.2343, 0.9606], ["O", 0.6777, 0.3366, 0.9632], ["Pr", 0.6926, 0.1844, 0.6661], ["N", 0.51, 0.0018, 0.6382], ["N", 0.808, 0.0564, 0.9013], ["O", 0.8304, 0.6676, 0.9593], ["O", 0.4582, 0.4573, 0.6329], ["O", 0.5185, 0.4887, 0.9578], ["O", 0.1812, 0.3226, 0.6332], ["Pr", 0.2263, 0.5825, 0.7224], ["O", 0.3969, 0.1274, 0.6918], ["N", 0.6011, 0.7617, 0.8935], ["N", 0.1011, 0.6743, 0.8792], ["O", 0.8455, 0.6856, 0.6318], ["Zr", 0.631, 0.9519, 0.879], ["Zr", 0.4901, 0.8019, 0.6569], ["O", 0.1969, 0.9937, 0.9102], ["Pr", 0.5569, 0.9157, 0.7306], ["O", 0.9472, 0.8183, 0.7564], ["N", 0.4911, 0.6363, 0.6797], ["O", 0.3952, 0.9654, 0.7541], ["Zr", 0.1363, 0.647, 0.6557], ["Pr", 0.6858, 0.4555, 0.8004], ["Zr", 0.0207, 0.5245, 0.7778], ["O", 0.5027, 0.4299, 0.7615], ["N", 0.091, 0.4066, 0.7588], ["Pr", 0.8853, 0.6208, 0.7266], ["Pr", 0.8229, 0.8556, 0.9199], ["O", 0.9878, 0.5083, 0.6319], ["Zr", 0.8906, 0.5276, 0.8837], ["O", 0.424, 0.6692, 0.7504], ["N", 0.1057, 0.6774, 0.7472], ["Zr", 0.3185, 0.4625, 0.6651], ["Zr", 0.9865, 0.8253, 0.6603], ["O", 0.2993, 0.3761, 0.7049], ["O", 0.651, 0.8184, 0.6335], ["N", 0.3735, 0.8209, 0.692], ["Pr", 0.6583, 0.5433, 0.6594], ["O", 0.6489, 0.448, 0.7043], ["N", 0.767, 0.6011, 0.8982], ["Pr", 0.8549, 0.2183, 0.7437], ["O", 0.7445, 0.3021, 0.8771], ["O", 0.9141, 0.8752, 0.8719], ["Pr", 0.4296, 0.5797, 0.7958], ["N", 0.8237, 0.0613, 0.6979], ["O", 0.0152, 0.9952, 0.6325], ["Pr", 0.4595, 0.6402, 0.9328], ["O", 0.2767, 0.4348, 0.9099], ["N", 0.6227, 0.2343, 0.8201], ["O", 0.9802, 0.0897, 0.749], ["N", 0.1683, 0.8438, 0.6367], ["O", 0.5179, 0.016, 0.9598], ["N", 0.7284, 0.0328, 0.8394], ["Pr", 0.4999, 0.2328, 0.8648], ["N", 0.2664, 0.6556, 0.9563], ["O", 0.8145, 0.7486, 0.691], ["N", 0.2423, 0.1777, 0.8603]]}, "definitions": "The barrier for holes is the channel's valence edge less the insulator's, and that for electrons is the insulator's conduction edge less the channel's. By our own rule, the glass's valence edge passes over one filled level for every 20 anions, which in oxides usually puts it 0.2 to 0.7 eV under the highest, and with nitrogen can put it further. Its conduction edge passes over up to as many empty levels that are spread over fewer than ten atoms.", "run_times": ["r²SCAN and HSE06 on the channel's crystal in our DFT code (4 atoms): 11 s on 16 vCPUs (Intel Xeon).", "melt, quench and vibrations of the glass with PET-MAD, 6 runs (97 atoms): 1,571 to 1,630 s each on 4 vCPUs (AMD EPYC).", "r²SCAN relaxation of the glass in our DFT code, 6 runs (97 atoms): 340 to 2,204 s each on 16 vCPUs (AMD EPYC, Intel Xeon).", "levels of the glass in our DFT code, once with HSE06 and twice with dielectric-dependent PBE0, 6 runs (97 atoms): 282 to 773 s each on 16 vCPUs (AMD EPYC, Intel Xeon).", "melt and quench of the insulator on the channel with PET-MAD, 10 runs (273 atoms): 1,049 to 1,931 s each on 16 vCPUs (AMD EPYC).", "r²SCAN relaxation of the stack in our DFT code, 10 runs (363 atoms): 423 to 1,764 s each on 16 vCPUs (AMD EPYC, Intel Xeon)."]}